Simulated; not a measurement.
{"formula": "Sc2V4Ga3C3", "space_group": "C2/c", "property": "electric field gradients and quadrupole couplings", "method": {"name": "r²SCAN", "program": "dft", "known_error": "In our tests on 74 crystals, none a known magnet or with a U, 83 quadrupole couplings lay typically 10% from the measured ones, but small ones can be far off, and in four salts with nearly degenerate d orbitals Fe's Mössbauer splittings were mostly 1.6 to 3 times too large."}, "notes": ["The gradients are for atoms at rest. Vzz is the tensor's principal value of largest size. A coupling is the size of eQVzz/h, for the isotope's tabulated quadrupole moment Q (Stone, IAEA, INDC(NDS)-0833, 2021). A site's number counts its element's sites in the structure's order.", "The gradients are those of the magnetic state, whose order, uneven filling of the orbitals or slight distortion can give a site a gradient or an asymmetry that the structure's symmetry forbids. Where it makes a site's atoms differ, the largest is given. An NQR line leaves out the hyperfine field of that order, which would split it."], "caution": "The crystal's structure or ground state is in some doubt; see the notes after the results.", "values": {"sites": {"Sc": {"Vzz_1e21_V_per_m2": 1.63, "asymmetry": 0.62, "isotope": "45Sc", "quadrupole_coupling_size_MHz": 8.7, "highest_NQR_line_MHz": 1.79}, "V1": {"Vzz_1e21_V_per_m2": 2.66, "asymmetry": 0.7, "isotope": "51V", "quadrupole_coupling_size_MHz": 3.34, "highest_NQR_line_MHz": 0.678}, "V2": {"Vzz_1e21_V_per_m2": 2.77, "asymmetry": 0.57, "isotope": "51V", "quadrupole_coupling_size_MHz": 3.48, "highest_NQR_line_MHz": 0.72}, "Ga1": {"Vzz_1e21_V_per_m2": -10.3, "asymmetry": 0.07, "Vzz_axis": "at 90° to its shortest bond (to Ga)", "isotope": "69Ga", "quadrupole_coupling_size_MHz": 42.4, "highest_NQR_line_MHz": 21.2}, "Ga2": {"Vzz_1e21_V_per_m2": -11.0, "asymmetry": 0.1, "Vzz_axis": "at 89° to its shortest bond (to Ga)", "isotope": "69Ga", "quadrupole_coupling_size_MHz": 45.7, "highest_NQR_line_MHz": 22.9}, "C1": {"Vzz_1e21_V_per_m2": 1.33, "asymmetry": 0.16}, "C2": {"Vzz_1e21_V_per_m2": -0.75, "asymmetry": 0.55}}}, "structure": {"cell": {"a": 9.124, "b": 5.259, "c": 13.358, "beta": 103.55}, "sites": [["Sc", "8f", 0.0405, 0.0793, 0.8887], ["V", "8f", 0.1098, 0.4049, 0.0766], ["V", "8f", 0.2298, 0.4224, 0.4235], ["Ga", "4e", 0, 0.4419, 0.25], ["Ga", "8f", 0.2378, 0.1518, 0.2522], ["C", "4c", 0.25, 0.25, 0], ["C", "8f", 0.0866, 0.26, 0.4999]], "relaxed_in": "r²SCAN", "starting_structure": "a calculated one from the Open Quantum Materials Database"}, "ground_state": {"method": "r²SCAN", "program": "dft", "energy_above_hull_meV_per_atom": 0, "magnetic_order": "ferromagnetic", "kind_of_order_is_decided_in_this_method": false}, "notes_on_the_results": {"notes": ["By Löwdin's projections, Ga1's p orbital along the axis of Vzz holds 1.05 electrons, and the two across it 0.76 each on average; Ga2's p orbital along the axis of Vzz holds 1.06 electrons, and the two across it 0.76 each on average. These counts move charge from anions to cations, so they compare only between sites with like neighbours, and to about 0.03 electron. In our tests such counts followed large changes of a gradient, but not always those of about 10%.", "At Sc, V1, V2, C1 and C2, a coarser mesh of k-points may change the gradient by up to a quarter, or by 0.04 × 10²¹ V/m² where it is small.", "The remaining notes are on the crystal's structure and ground state.", "The magnetic order is undecided, since the lowest states are too close to rank with confidence. DFT often gives a metal weak moments that the real one lacks, so this one's may not be real."]}, "run_times": {"this_property": ["r²SCAN single point with electric field gradients, 2 runs (24 atoms, spin-polarised): 83 s (300 k-points) and 4.8 min (576 k-points) on 16 vCPUs.", "r²SCAN single point (24 atoms, 300 k-points, spin-polarised): 2.7 min on 16 vCPUs (AMD EPYC).", "Together these used 2.4 vCPU-hours."]}}